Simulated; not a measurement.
{"formula": "Ca2Ag3ZnGa4", "space_group": "P-4m2", "property": "orbital make-up of the electronic states", "method": {"name": "r²SCAN, with Löwdin's projections of the states", "program": "our DFT code", "known_error": "In our tests on 61 crystals, our DFT code and VASP agreed within 0.05 eV on a centre and 1 point on a share nine times in ten, but another choice of orbitals often changes a share by 10 to 60% of itself, and typically moves a centre by 0.1 eV, or by 0.3 for an early metal's d and 0.7 for a metal's p."}, "notes": ["Our DFT code projects the states on free atoms' orbitals, made orthogonal by Löwdin's method, and our own script averages over energy, so counts and shares are approximate.", "A shell's centre is the mean energy of the middle 80% of its filled states, over all its element's atoms, and its marks are the means around their 10% and 90% points. Its count includes its share of the bonds, so a formally empty shell has one too.", "In our tests against measurement (in arXiv:1505.05245 and arXiv:2007.11150), r²SCAN put the d states of Zn and Cd 1.6 to 3.2 eV too high.", "Energies are from the Fermi level, and states are counted down to −12 eV, or −17 for Zn 3d, Ga 4s and Ga 4p. A shell may have gaps between its marks, so its centre is a mean and needn't be a level. Weight in a distant band can pull a mark far out, and the centre too.", "Densities of states are of both spins, and are converged to about 5%, except beside narrow peaks and in dips. Those at the Fermi level are averaged over about 0.1 eV, so beside a steep edge they take in its tail.", "The rest of the states lies in shells that aren't named, such as most elements' outer s, or in no orbital, as between the atoms. Most metals' empty p shells aren't projected on, so their neighbours' counts and shares take in part of that weight.", "The empty d shell of Ca is projected on for the shares, and not for the counts.", "The d shell of Ca is wide enough to take in part of the neighbours' states, so its weight at the Fermi level can be too high."], "values": {"filled_shells": {"Ag 4d": {"electrons_per_atom": 9.7, "centre_eV": -5.41, "lower_mark_eV": -6.2, "upper_mark_eV": -4.5}, "Zn 3d": {"electrons_per_atom": 10.0, "centre_eV": -7.41, "lower_mark_eV": -7.8, "upper_mark_eV": -6.9}, "Ga 4s": {"electrons_per_atom": 1.4, "centre_eV": -6.27, "lower_mark_eV": -8.8, "upper_mark_eV": -1.8}, "Ga 4p": {"electrons_per_atom": 2.7, "centre_eV": -2.55, "lower_mark_eV": -6.5, "upper_mark_eV": -0.3}}, "states_at_the_fermi_level_per_eV_per_atom": 0.42, "mean_states_per_eV_per_atom_in_ranges_from_the_fermi_level": {"−1.5 to 0 eV": 0.42, "−0.3 to 0 eV": 0.45, "0 to 0.3 eV": 0.41, "0 to 1.5 eV": 0.34}, "shares_at_the_fermi_level_percent": {"Ga 4p": 58, "Ca 3d": 20, "Ag 4d": 5, "Ga 4s": 5, "the rest": 11}, "states_at_the_fermi_level_per_eV_per_atom_of_its_element": {"Ca 3d": 0.42, "Ag 4d": 0.075, "Zn 3d": 0.015, "Ga 4s": 0.054, "Ga 4p": 0.61}}, "structure": {"cell": {"a": 4.249, "c": 11.171}, "sites": [["Ca", "2g", 0, 0.5, 0.2452], ["Ag", "1a", 0, 0, 0], ["Ag", "2g", 0, 0.5, 0.6402], ["Zn", "1b", 0.5, 0.5, 0], ["Ga", "1c", 0.5, 0.5, 0.5], ["Ga", "1d", 0, 0, 0.5], ["Ga", "2g", 0, 0.5, 0.8677]], "relaxed_in": "r²SCAN", "starting_structure": "a calculated one from the Alexandria database"}, "ground_state": {"method": "r²SCAN", "program": "our DFT code", "energy_above_hull_meV_per_atom": 73, "magnetic_order": "none"}, "notes_on_the_results": {"notes": ["Within 1.5 eV of the Fermi level the density of states, per eV and atom and averaged over about 0.1 eV, is highest (0.50) at −0.40 eV. Within 1.5 eV of the Fermi level it is lowest (0.26) at the upper end of that range."]}, "run_times": {"this_property": ["Our DFT code, r²SCAN single point with density of states, 2 runs (10 atoms, 324 k-points, 1,536-point k-mesh for the density of states): 35 to 38 s each on 16 vCPUs (AMD EPYC).", "Of these, the runs added for the analysis of the shells (methods run: r²SCAN) used 9.3 vCPU-minutes.", "Of these, the runs added for the analysis of the Fermi level (methods run: r²SCAN) used 10 vCPU-minutes.", "A calculation may also rest on runs that weren't added for it."]}}